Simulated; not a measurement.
{"material": "Zr₃Ir on InGaP₂(110)", "family": "metallic compounds on III–V and II–VI semiconductors", "design": {"semiconductor": "InGaP2", "face": "(110)", "contact": "Zr3Ir"}, "name": "Zr₃Ir on InGaP₂(110)", "semiconductor": "InGaP2", "semiconductor_face": "(110)", "contact": "Zr3Ir", "contact_structure": "relaxed from COD 2020030", "contact_space_group": "I-42m", "spin": "none, so any magnetic order is left out", "terminating_element": null, "segregated_element": null, "method": "Periodic cells of alternating semiconductor and contact, each with two interfaces and its own orientation of the contact, which takes the strain. The learned potential PET-MAD chose each cell's endings and arrangement. Our DFT code then relaxed all but the semiconductor's middle in r²SCAN (PAW, 480 eV). A barrier joins r²SCAN's Fermi level to the bulk's HSE06 band edges through the electrostatic potential in that middle, with spin–orbit coupling in the valence edge. It and the interface energy are means of the cell's two interfaces. The interface energy is against the bulk semiconductor and the strained contact, whose strain energy is the learned potential's, at the chemical potentials given, which are in the middle of any range that is left free, and against the pure element for any added atoms. That with no reservoir has each cell at the potentials that favour it least, of those that the two crystals allow with the difference between the two mixed elements held as given. A relaxation has settled once its forces are under 0.12 eV/Å and the next step promises under 0.03 eV, or once they are under 0.35 eV/Å and two steps have gained under 0.03 eV.", "check_against_measurements": {"summary": "This method failed its comparison with measurements on such contacts. Against 47 published barriers of cleanly laid contacts on III–V crystals, nearly all pure metals and two on an antimony-covered face, it was 0.30 eV off (root mean square), and 0.19 eV too low on average. The difference between two contacts on one crystal was 0.22 eV off, which is worse than the 0.17 eV of predicting none, though the difference between two semiconductors under one metal did beat that. These compounds, the ordered alloys and interface energies are unchecked. So these values are this method's, and aren't known to be a real contact's.", "properties": {}}, "notes": ["every interface is clean and at 0 K; the search lets the outer 3 to 4 Å of each crystal mix, which for a reactive metal can take up most or all of the contact, as that may be only 11 Å thick", "the search is short and can miss the lowest arrangement, and the barriers have no image lowering or band bending", "the k-mesh is shifted to leave out the zone's centre, so states at a band's very edge aren't sampled; a negative barrier means that the Fermi level lies in the band, and its size is rough", "VASP supplied the band edges' small steps from the k-mesh to the true extrema, and the spin–orbit shift", "the two mixed elements' chemical potentials differ as the energies of formation of InP and GaP do, or as nearly as the contact allows", "InGaP₂ is an ordered crystal, which stands for the alloy with equal parts"], "caution": "Some of these results are doubtful; see the notes after them.", "electron_barrier_eV": 0.78, "hole_barrier_eV": 0.95, "hse06_band_gap_eV": 1.73, "interface_energy_J_per_m2": -0.55, "interface_energy_with_no_reservoir_J_per_m2": -0.33, "values_are": "means over the cells", "cells_without_a_result": 0, "barrier_standard_error_eV": 0.1, "barrier_standard_error_is": "from the difference between a cell's two interfaces", "chemical_potentials_against_the_elements_eV": {"In": -0.35, "Ga": -0.64, "P": -0.35, "Zr": -0.39, "Ir": -1.16}, "cells": [{"contact_face": "(211)", "contact_strains_percent": [6.2, -4.3], "area_angstrom2": 91.5, "formula": "Ga24In23Ir16P52Zr50", "electron_barrier_eV": 0.69, "hole_barrier_eV": 1.05, "interface_energy_J_per_m2": -0.8, "rough_electron_barriers_at_the_semiconductors_upper_and_lower_faces_from_the_field_in_its_middle_eV": [0.63, 0.74], "depth_of_the_deepest_atom_whose_bonding_differs_from_the_bulks_angstrom": 4.0, "k_mesh": [4, 2, 1], "largest_force_eV_per_angstrom": 0.069, "relaxation_settled": true, "thickest_mixed_layer_angstrom": 3.8, "contact_atoms": 66, "contact_atoms_over_3.6_angstrom_from_the_semiconductors": 29, "structure_from_the_learned_potential": {"lattice_angstrom": [[-8.004, 0.0, 0.0], [-4.002, -11.427, 0.0], [-3.879, -1.123, 39.012]], "species": ["Zr", "Zr", "Zr", "Ir", "Zr", "Ir", "P", "P", "Zr", "Ir", "Zr", "P", "Zr", "Zr", "Zr", "Ir", "P", "P", "P", "Zr", "Zr", "Zr", "In", "Zr", "P", "Ga", "P", "Ga", "Ga", "In", "In", "In", "Ga", "In", "P", "P", "P", "P", "Ga", "P", "Ga", "P", "Ga", "P", "Ga", "P", "P", "In", "P", "In", "P", "In", "P", "In", "Ga", "P", "Ga", "P", "Ga", "P", "Ga", "P", "P", "In", "P", "In", "P", "In", "P", "In", "Ga", "P", "Ga", "P", "Ga", "P", "Ga", "P", "P", "In", "P", "In", "P", "In", "P", "In", "Ga", "P", "Ga", "P", "Ga", "P", "Ga", "P", "P", "P", "P", "In", "P", "In", "In", "In", "Ga", "Ga", "Ga", "Ga", "P", "P", "P", "In", "Zr", "Zr", "In", "P", "Zr", "P", "Zr", "P", "P", "Zr", "Ir", "Zr", "P", "Ir", "Zr", "Zr", "Ir", "Ir", "Zr", "Zr", "Zr", "Zr", "Zr", "Zr", "Zr", "Zr", "Ir", "Zr", "Ir", "Zr", "Zr", "Ir", "Zr", "Ir", "Zr", "Zr", "Zr", "Zr", "Zr", "Zr", "Zr", "Zr", "Ir", "Zr", "Ir", "Zr", "Zr", "Ir", "Zr", "Ir", "Zr", "Zr", "Zr", "Zr", "Zr"], "cartesian_positions_angstrom": [[-7.906, -11.149, -15.587], [-3.204, -6.873, -15.232], [-1.861, -2.645, -15.142], [-5.678, -6.39, -14.59], [-10.538, -9.878, -14.569], [-4.321, -2.278, -14.482], [-9.444, -5.077, -14.43], [-6.18, -4.044, -14.372], [-5.578, -9.128, -14.116], [-8.191, -0.631, -13.952], [-8.274, -7.366, -13.844], [-8.034, -9.937, -13.354], [-2.536, -0.601, -12.64], [-4.644, -4.707, -12.347], [-7.221, -2.659, -12.445], [-9.995, -5.604, -12.258], [-5.966, -7.07, -12.256], [-4.219, -10.356, -12.232], [-4.652, -2.07, -12.116], [-3.298, -7.894, -11.965], [-9.717, -11.105, -11.768], [-6.67, -9.356, -11.207], [-1.994, -3.165, -11.019], [-7.997, -6.336, -10.671], [-9.25, -8.805, -10.525], [-8.241, -0.828, -10.422], [-6.303, -4.23, -10.266], [-2.974, -5.487, -9.868], [-3.28, -0.156, -9.783], [-6.1, -8.996, -8.306], [-6.119, -2.707, -8.102], [-2.085, -3.093, -8.125], [-5.969, -5.753, -8.475], [-9.953, -8.712, -8.087], [-3.918, -6.891, -8.113], [-8.199, -1.301, -8.0], [-7.937, -6.992, -7.974], [-3.98, -1.363, -7.921], [-8.004, -5.714, -6.003], [-10.005, -10.119, -6.003], [-4.002, -5.714, -6.003], [-6.003, -10.119, -6.003], [-4.002, 0.0, -6.003], [-6.003, -4.406, -6.003], [0.0, 0.0, -6.003], [-2.001, -4.406, -6.003], [-8.004, -7.021, -4.002], [-10.005, -8.57, -4.002], [-4.002, -7.021, -4.002], [-6.003, -8.57, -4.002], [-4.002, -1.308, -4.002], [-6.003, -2.857, -4.002], [-8.004, -1.308, -4.002], [-2.001, -2.857, -4.002], [-8.004, -5.714, -2.001], [-10.005, -10.119, -2.001], [-4.002, -5.714, -2.001], [-6.003, -10.119, -2.001], [-4.002, 0.0, -2.001], [-6.003, -4.406, -2.001], [0.0, 0.0, -2.001], [-2.001, -4.406, -2.001], [-8.004, -7.021, 0.0], [-10.005, -8.57, 0.0], [-4.002, -7.021, 0.0], [-6.003, -8.57, 0.0], [-4.002, -1.308, 0.0], [-6.003, -2.857, 0.0], [-8.004, -1.308, 0.0], [-2.001, -2.857, 0.0], [-8.004, -5.714, 2.001], [-10.005, -10.119, 2.001], [-4.002, -5.714, 2.001], [-6.003, -10.119, 2.001], [-4.002, 0.0, 2.001], [-6.003, -4.406, 2.001], [0.0, 0.0, 2.001], [-2.001, -4.406, 2.001], [-8.004, -7.021, 4.002], [-10.005, -8.57, 4.002], [-4.002, -7.021, 4.002], [-6.003, -8.57, 4.002], [-4.002, -1.308, 4.002], [-6.003, -2.857, 4.002], [-8.004, -1.308, 4.002], [-2.001, -2.857, 4.002], [-8.004, -5.714, 6.003], [-10.005, -10.119, 6.003], [-4.002, -5.714, 6.003], [-6.003, -10.119, 6.003], [-4.002, 0.0, 6.003], [-6.003, -4.406, 6.003], [0.0, 0.0, 6.003], [-2.001, -4.406, 6.003], [-7.983, -7.021, 7.92], [-4.071, -1.423, 7.894], [-7.975, -1.288, 7.972], [-1.973, -2.832, 8.008], [-3.965, -7.025, 8.082], [-6.086, -2.972, 8.049], [-9.952, -8.67, 8.074], [-6.009, -8.636, 8.073], [-4.306, -0.481, 9.999], [-8.0, 0.045, 9.993], [-8.29, -6.007, 10.046], [-2.797, -6.227, 10.01], [-6.102, -4.372, 10.15], [-9.955, -10.187, 10.206], [-1.868, -3.995, 10.336], [-6.53, -9.902, 10.497], [-5.442, -6.911, 10.943], [-1.963, -1.387, 11.523], [-4.892, -2.799, 11.774], [-4.438, -9.089, 11.985], [-9.859, -8.149, 12.038], [-7.479, -1.194, 12.23], [-7.867, -3.969, 12.184], [-3.517, -5.878, 12.351], [-7.582, -6.581, 12.456], [-5.087, 0.159, 12.76], [-2.539, -3.806, 12.784], [-6.709, -8.843, 13.433], [-2.616, -0.247, 13.609], [-3.944, -7.679, 13.845], [-4.041, -10.66, 13.982], [-5.558, -5.514, 14.035], [-6.55, -2.421, 14.113], [-8.014, -6.674, 14.802], [-2.302, -5.5, 14.836], [-4.012, -2.555, 14.807], [-1.068, -2.089, 14.904], [-9.549, -8.943, 15.306], [-6.976, -10.808, 15.882], [-7.195, -4.158, 16.215], [-4.246, -8.189, 16.343], [-6.002, -0.647, 16.316], [-4.388, -10.982, 16.762], [-6.928, -7.486, 17.019], [-1.694, -3.837, 17.083], [-4.299, -4.809, 17.287], [-9.63, -6.629, 17.724], [-8.422, -9.794, 17.838], [-3.109, -1.714, 17.844], [-5.688, -2.712, 18.227], [-8.082, -1.615, 18.525], [-10.878, -9.482, 18.78], [-5.926, -10.173, 18.877], [-7.247, -5.032, 19.227], [-4.672, -6.964, 19.486], [-5.024, -0.274, 19.75], [-1.966, -4.107, 19.963], [-7.706, -8.038, 20.177], [-10.121, -6.917, 20.405], [-4.684, -3.547, 20.677], [-7.454, 0.149, 20.835], [-2.053, -0.934, 20.996], [-7.478, -2.817, 21.353], [-6.099, -5.937, 21.522], [-4.923, -9.213, 21.721], [-7.428, -10.152, 21.984], [-9.907, -9.072, 22.128], [-8.473, -5.523, 22.512], [-3.608, -6.22, 22.621], [-4.894, -0.96, 22.633], [-2.468, -2.993, 23.197]]}, "structure_relaxed_in_r2scan": {"lattice_angstrom": [[-8.004, 0.0, 0.0], [-4.002, -11.427, 0.0], [-3.696, -1.236, 39.056]], "species": ["Zr", "Zr", "Zr", "Ir", "Zr", "Ir", "P", "P", "Zr", "Ir", "Zr", "P", "Zr", "Zr", "Zr", "Ir", "P", "P", "P", "Zr", "Zr", "Zr", "In", "Zr", "P", "Ga", "P", "Ga", "Ga", "In", "In", "In", "Ga", "In", "P", "P", "P", "P", "Ga", "P", "Ga", "P", "Ga", "P", "Ga", "P", "P", "In", "P", "In", "P", "In", "P", "In", "Ga", "P", "Ga", "P", "Ga", "P", "Ga", "P", "P", "In", "P", "In", "P", "In", "P", "In", "Ga", "P", "Ga", "P", "Ga", "P", "Ga", "P", "P", "In", "P", "In", "P", "In", "P", "In", "Ga", "P", "Ga", "P", "Ga", "P", "Ga", "P", "P", "P", "P", "In", "P", "In", "In", "In", "Ga", "Ga", "Ga", "Ga", "P", "P", "P", "In", "Zr", "Zr", "In", "P", "Zr", "P", "Zr", "P", "P", "Zr", "Ir", "Zr", "P", "Ir", "Zr", "Zr", "Ir", "Ir", "Zr", "Zr", "Zr", "Zr", "Zr", "Zr", "Zr", "Zr", "Ir", "Zr", "Ir", "Zr", "Zr", "Ir", "Zr", "Ir", "Zr", "Zr", "Zr", "Zr", "Zr", "Zr", "Zr", "Zr", "Ir", "Zr", "Ir", "Zr", "Zr", "Ir", "Zr", "Ir", "Zr", "Zr", "Zr", "Zr", "Zr"], "cartesian_positions_angstrom": [[-8.034, -10.944, -15.657], [-3.266, -6.755, -15.311], [-1.924, -2.591, -15.159], [-5.743, -6.284, -14.647], [-10.624, -9.746, -14.641], [-4.368, -2.172, -14.49], [-9.508, -4.983, -14.367], [-6.227, -3.936, -14.471], [-5.591, -9.047, -14.127], [-8.223, -0.567, -13.901], [-8.379, -7.282, -13.842], [-8.066, -9.805, -13.38], [-2.642, -0.469, -12.743], [-4.62, -4.591, -12.498], [-7.235, -2.63, -12.482], [-10.052, -5.501, -12.198], [-5.959, -6.966, -12.383], [-4.276, -10.306, -12.197], [-4.695, -2.009, -12.099], [-3.312, -7.843, -11.989], [-9.751, -11.049, -11.887], [-6.684, -9.21, -11.177], [-1.926, -3.004, -11.096], [-8.041, -6.278, -10.685], [-9.284, -8.772, -10.519], [-8.192, -0.826, -10.363], [-6.013, -4.536, -10.229], [-3.102, -5.217, -9.876], [-3.55, -0.166, -9.947], [-6.484, -9.409, -8.302], [-6.096, -2.947, -8.137], [-2.128, -2.995, -8.104], [-5.729, -7.036, -9.37], [-9.925, -8.567, -8.065], [-3.767, -6.728, -8.134], [-8.122, -1.367, -7.982], [-7.882, -6.976, -7.961], [-4.08, -1.338, -7.976], [-8.004, -5.714, -6.003], [-10.005, -10.119, -6.003], [-4.002, -5.714, -6.003], [-6.003, -10.119, -6.003], [-4.002, 0.0, -6.003], [-6.003, -4.406, -6.003], [0.0, 0.0, -6.003], [-2.001, -4.406, -6.003], [-8.004, -7.021, -4.002], [-10.005, -8.57, -4.002], [-4.002, -7.021, -4.002], [-6.003, -8.57, -4.002], [-4.002, -1.308, -4.002], [-6.003, -2.857, -4.002], [-8.004, -1.308, -4.002], [-2.001, -2.857, -4.002], [-8.004, -5.714, -2.001], [-10.005, -10.119, -2.001], [-4.002, -5.714, -2.001], [-6.003, -10.119, -2.001], [-4.002, 0.0, -2.001], [-6.003, -4.406, -2.001], [0.0, 0.0, -2.001], [-2.001, -4.406, -2.001], [-8.004, -7.021, 0.0], [-10.005, -8.57, 0.0], [-4.002, -7.021, 0.0], [-6.003, -8.57, 0.0], [-4.002, -1.308, 0.0], [-6.003, -2.857, 0.0], [-8.004, -1.308, 0.0], [-2.001, -2.857, 0.0], [-8.004, -5.714, 2.001], [-10.005, -10.119, 2.001], [-4.002, -5.714, 2.001], [-6.003, -10.119, 2.001], [-4.002, 0.0, 2.001], [-6.003, -4.406, 2.001], [0.0, 0.0, 2.001], [-2.001, -4.406, 2.001], [-8.004, -7.021, 4.002], [-10.005, -8.57, 4.002], [-4.002, -7.021, 4.002], [-6.003, -8.57, 4.002], [-4.002, -1.308, 4.002], [-6.003, -2.857, 4.002], [-8.004, -1.308, 4.002], [-2.001, -2.857, 4.002], [-8.004, -5.714, 6.003], [-10.005, -10.119, 6.003], [-4.002, -5.714, 6.003], [-6.003, -10.119, 6.003], [-4.002, 0.0, 6.003], [-6.003, -4.406, 6.003], [0.0, 0.0, 6.003], [-2.001, -4.406, 6.003], [-7.959, -7.026, 7.923], [-4.085, -1.413, 7.891], [-7.994, -1.237, 8.01], [-1.979, -2.802, 7.995], [-3.962, -7.042, 8.066], [-6.118, -2.939, 8.037], [-9.932, -8.65, 8.052], [-5.998, -8.672, 8.118], [-4.295, -0.474, 10.0], [-7.98, 0.133, 10.084], [-8.418, -6.152, 10.094], [-2.897, -6.125, 10.007], [-6.002, -4.27, 10.165], [-9.906, -10.126, 10.219], [-1.829, -3.931, 10.333], [-6.64, -9.843, 10.582], [-5.585, -6.803, 10.949], [-1.907, -1.405, 11.49], [-4.83, -2.696, 11.778], [-4.46, -9.024, 11.999], [-9.788, -8.063, 12.053], [-7.43, -1.251, 12.325], [-7.828, -4.016, 12.062], [-3.575, -5.862, 12.326], [-7.556, -6.55, 12.633], [-5.014, 0.242, 12.771], [-2.533, -3.833, 12.771], [-6.681, -8.81, 13.482], [-2.573, -0.237, 13.592], [-3.797, -7.682, 13.861], [-3.988, -10.617, 13.977], [-5.488, -5.443, 14.031], [-6.451, -2.46, 14.144], [-7.936, -6.674, 14.932], [-2.254, -5.514, 14.819], [-3.93, -2.592, 14.853], [-0.994, -2.104, 14.852], [-9.495, -8.952, 15.345], [-6.893, -10.792, 15.883], [-7.15, -4.194, 16.239], [-4.214, -8.139, 16.377], [-5.918, -0.675, 16.308], [-4.305, -11.033, 16.718], [-6.905, -7.518, 17.121], [-1.63, -3.794, 17.063], [-4.228, -4.803, 17.292], [-9.629, -6.645, 17.74], [-8.34, -9.876, 17.881], [-3.029, -1.687, 17.848], [-5.602, -2.698, 18.256], [-8.024, -1.678, 18.518], [-10.8, -9.488, 18.728], [-5.821, -10.192, 18.876], [-7.172, -5.054, 19.252], [-4.619, -6.994, 19.508], [-4.966, -0.321, 19.833], [-1.896, -4.183, 19.936], [-7.647, -8.105, 20.188], [-10.047, -6.987, 20.445], [-4.606, -3.532, 20.758], [-7.419, 0.144, 20.792], [-1.998, -0.927, 21.008], [-7.404, -2.807, 21.367], [-6.024, -5.954, 21.582], [-4.847, -9.194, 21.727], [-7.4, -10.185, 22.018], [-9.863, -9.148, 22.165], [-8.431, -5.531, 22.442], [-3.558, -6.265, 22.642], [-4.862, -1.057, 22.724], [-2.378, -2.977, 23.241]]}}, {"contact_face": "(110)", "contact_strains_percent": [5.1, -0.2], "area_angstrom2": 91.5, "formula": "Ga29In28Ir16P61Zr46", "electron_barrier_eV": 0.69, "hole_barrier_eV": 1.04, "interface_energy_J_per_m2": -0.47, "rough_electron_barriers_at_the_semiconductors_upper_and_lower_faces_from_the_field_in_its_middle_eV": [0.81, 0.57], "k_mesh": [6, 2, 1], "largest_force_eV_per_angstrom": 0.112, "relaxation_settled": true, "thickest_mixed_layer_angstrom": 2.6, "contact_atoms": 62, "contact_atoms_over_3.6_angstrom_from_the_semiconductors": 32, "structure_from_the_learned_potential": {"lattice_angstrom": [[0.0, 5.714, 0.0], [-16.008, 0.0, 0.0], [3.806, -2.649, 42.834]], "species": ["Zr", "Zr", "Zr", "Zr", "Zr", "Zr", "Ir", "Ir", "Ir", "Ir", "Zr", "Zr", "P", "P", "P", "Ga", "In", "Zr", "P", "Zr", "Zr", "In", "P", "Zr", "Zr", "Zr", "P", "Ga", "In", "P", "P", "In", "P", "P", "P", "P", "Ga", "Ga", "Ga", "Ga", "In", "In", "In", "In", "P", "P", "P", "P", "Ga", "P", "Ga", "P", "Ga", "P", "Ga", "P", "P", "In", "P", "In", "P", "In", "P", "In", "Ga", "P", "Ga", "P", "Ga", "P", "Ga", "P", "P", "In", "P", "In", "P", "In", "P", "In", "Ga", "P", "Ga", "P", "Ga", "P", "Ga", "P", "P", "In", "P", "In", "P", "In", "P", "In", "Ga", "P", "Ga", "P", "Ga", "P", "Ga", "P", "P", "P", "P", "P", "In", "In", "In", "In", "Ga", "Ga", "Ga", "Ga", "P", "P", "P", "P", "In", "P", "P", "P", "In", "In", "P", "In", "Ga", "Ga", "P", "Ga", "P", "P", "P", "P", "Zr", "Zr", "Ir", "Ir", "Ir", "Ir", "Zr", "Zr", "Zr", "Zr", "Zr", "Zr", "Zr", "Zr", "Zr", "Zr", "Zr", "Zr", "Ir", "Ir", "Ir", "Ir", "Zr", "Zr", "Zr", "Zr", "Zr", "Zr", "Zr", "Zr", "Zr", "Zr", "Zr", "Zr", "Ir", "Ir", "Ir", "Ir", "Zr", "Zr", "Zr", "Zr", "Zr", "Zr"], "cartesian_positions_angstrom": [[-3.512, 4.995, -17.25], [-11.542, 2.044, -17.308], [-8.769, 0.305, -16.948], [-6.314, 3.283, -16.86], [-14.322, 0.535, -16.936], [-0.746, 3.564, -16.74], [-13.749, 3.538, -16.611], [-1.613, 0.927, -16.404], [-9.322, 3.412, -16.258], [-5.99, 0.587, -16.142], [-11.656, 4.954, -15.402], [-3.806, 2.071, -15.202], [-10.164, 1.441, -15.062], [-0.006, 5.782, -15.067], [-4.652, 4.627, -14.956], [-7.483, 4.665, -14.712], [-12.836, 1.974, -14.507], [-7.679, 1.83, -14.308], [-1.207, 2.386, -14.241], [-14.855, 3.917, -14.007], [-2.191, 4.867, -13.85], [-9.742, 3.694, -13.198], [-13.012, 5.552, -13.138], [-5.366, 5.897, -12.759], [-10.55, 0.835, -12.494], [-15.359, 1.075, -12.534], [-8.02, 5.734, -12.439], [-2.99, 1.997, -12.313], [-5.923, 3.026, -12.212], [-0.302, 4.43, -11.91], [-3.64, 4.302, -11.665], [-12.281, 3.374, -11.654], [-1.929, 1.428, -10.156], [-14.045, 1.249, -10.16], [-5.858, 1.314, -10.09], [-10.066, 1.313, -10.012], [-7.978, 5.9, -9.896], [-12.08, 5.569, -9.936], [-0.045, 5.639, -9.87], [-3.816, 5.733, -9.808], [-14.038, 2.762, -8.089], [-1.996, 2.842, -8.043], [-5.961, 2.848, -8.027], [-10.035, 2.878, -8.004], [-7.979, 4.384, -8.064], [0.002, 4.361, -7.939], [-3.977, 4.391, -7.917], [-12.06, 4.36, -7.932], [-12.006, 0.0, -6.003], [-14.007, 1.308, -6.003], [-8.004, 0.0, -6.003], [-10.005, 1.308, -6.003], [-4.002, 0.0, -6.003], [-6.003, 1.308, -6.003], [0.0, 0.0, -6.003], [-2.001, 1.308, -6.003], [-12.006, 4.406, -4.002], [-14.007, 2.857, -4.002], [-8.004, 4.406, -4.002], [-10.005, 2.857, -4.002], [-4.002, 4.406, -4.002], [-6.003, 2.857, -4.002], [0.0, 4.406, -4.002], [-2.001, 2.857, -4.002], [-12.006, 0.0, -2.001], [-14.007, 1.308, -2.001], [-8.004, 0.0, -2.001], [-10.005, 1.308, -2.001], [-4.002, 0.0, -2.001], [-6.003, 1.308, -2.001], [0.0, 0.0, -2.001], [-2.001, 1.308, -2.001], [-12.006, 4.406, 0.0], [-14.007, 2.857, 0.0], [-8.004, 4.406, 0.0], [-10.005, 2.857, 0.0], [-4.002, 4.406, 0.0], [-6.003, 2.857, 0.0], [0.0, 4.406, 0.0], [-2.001, 2.857, 0.0], [-12.006, 0.0, 2.001], [-14.007, 1.308, 2.001], [-8.004, 0.0, 2.001], [-10.005, 1.308, 2.001], [-4.002, 0.0, 2.001], [-6.003, 1.308, 2.001], [0.0, 0.0, 2.001], [-2.001, 1.308, 2.001], [-12.006, 4.406, 4.002], [-14.007, 2.857, 4.002], [-8.004, 4.406, 4.002], [-10.005, 2.857, 4.002], [-4.002, 4.406, 4.002], [-6.003, 2.857, 4.002], [0.0, 4.406, 4.002], [-2.001, 2.857, 4.002], [-12.006, 0.0, 6.003], [-14.007, 1.308, 6.003], [-8.004, 0.0, 6.003], [-10.005, 1.308, 6.003], [-4.002, 0.0, 6.003], [-6.003, 1.308, 6.003], [0.0, 0.0, 6.003], [-2.001, 1.308, 6.003], [-7.988, 4.369, 7.988], [-12.018, 4.402, 7.989], [-4.01, 4.402, 7.988], [-0.016, 4.423, 8.001], [-14.03, 2.88, 7.982], [-10.005, 2.849, 7.997], [-2.013, 2.859, 8.008], [-5.991, 2.816, 8.05], [-12.079, 5.754, 9.945], [-0.02, 5.774, 9.96], [-7.95, 5.623, 9.996], [-3.996, 5.694, 9.98], [-9.993, 1.184, 9.938], [-14.048, 1.368, 10.014], [-2.014, 1.329, 10.041], [-5.995, 1.263, 10.084], [-10.114, 2.848, 11.749], [-4.02, 4.277, 11.86], [-12.066, 4.418, 11.879], [-8.067, 4.272, 11.997], [-14.135, 2.985, 11.964], [-1.861, 2.965, 11.986], [-16.007, 4.674, 12.036], [-5.934, 2.543, 12.308], [-8.397, 5.884, 13.721], [-3.829, 5.156, 14.022], [-10.578, 2.392, 14.182], [-11.996, 4.691, 14.246], [-1.054, 1.93, 14.322], [-14.721, 2.063, 14.388], [-4.168, 1.962, 14.625], [-6.277, 5.069, 14.667], [-7.893, 2.81, 14.623], [-15.92, 5.188, 14.692], [-2.357, 3.584, 15.649], [-10.365, 0.642, 15.719], [-13.88, 3.854, 15.883], [-5.838, 1.154, 16.221], [-13.116, 0.792, 16.226], [-2.586, 0.621, 16.323], [-5.056, 3.76, 16.493], [-10.63, 3.6, 16.407], [-8.062, 5.271, 16.668], [-15.992, 2.33, 16.788], [-7.75, 2.34, 17.948], [-15.811, 5.19, 18.016], [-10.732, 0.817, 18.392], [-2.626, 3.629, 18.439], [-4.885, 0.802, 18.582], [-13.048, 3.668, 18.419], [-2.095, 0.817, 19.001], [-10.124, 3.632, 19.008], [-13.512, 0.832, 18.94], [-5.456, 3.666, 19.152], [-15.838, 2.329, 19.752], [-7.84, 5.129, 19.675], [-12.532, 2.169, 21.141], [-4.426, 4.983, 21.219], [-1.309, 5.004, 21.186], [-9.333, 2.135, 21.102], [-3.106, 2.145, 21.22], [-11.173, 5.007, 21.123], [-14.308, 5.026, 21.158], [-6.284, 2.089, 21.219], [-15.79, 2.336, 22.601], [-7.784, 5.117, 22.531], [-2.078, 0.783, 23.368], [-10.109, 3.673, 23.232], [-13.496, 0.876, 23.357], [-5.468, 3.593, 23.311], [-12.962, 3.709, 23.877], [-4.947, 0.671, 23.936], [-2.539, 3.597, 23.955], [-10.7, 0.838, 23.77], [-15.743, 5.197, 24.353], [-7.79, 2.254, 24.195]]}, "structure_relaxed_in_r2scan": {"lattice_angstrom": [[0.0, 5.714, 0.0], [-16.008, 0.0, 0.0], [3.785, -2.657, 42.791]], "species": ["Zr", "Zr", "Zr", "Zr", "Zr", "Zr", "Ir", "Ir", "Ir", "Ir", "Zr", "Zr", "P", "P", "P", "Ga", "In", "Zr", "P", "Zr", "Zr", "In", "P", "Zr", "Zr", "Zr", "P", "Ga", "In", "P", "P", "In", "P", "P", "P", "P", "Ga", "Ga", "Ga", "Ga", "In", "In", "In", "In", "P", "P", "P", "P", "Ga", "P", "Ga", "P", "Ga", "P", "Ga", "P", "P", "In", "P", "In", "P", "In", "P", "In", "Ga", "P", "Ga", "P", "Ga", "P", "Ga", "P", "P", "In", "P", "In", "P", "In", "P", "In", "Ga", "P", "Ga", "P", "Ga", "P", "Ga", "P", "P", "In", "P", "In", "P", "In", "P", "In", "Ga", "P", "Ga", "P", "Ga", "P", "Ga", "P", "P", "P", "P", "P", "In", "In", "In", "In", "Ga", "Ga", "Ga", "Ga", "P", "P", "P", "P", "In", "P", "P", "P", "In", "In", "P", "In", "Ga", "Ga", "P", "Ga", "P", "P", "P", "P", "Zr", "Zr", "Ir", "Ir", "Ir", "Ir", "Zr", "Zr", "Zr", "Zr", "Zr", "Zr", "Zr", "Zr", "Zr", "Zr", "Zr", "Zr", "Ir", "Ir", "Ir", "Ir", "Zr", "Zr", "Zr", "Zr", "Zr", "Zr", "Zr", "Zr", "Zr", "Zr", "Zr", "Zr", "Ir", "Ir", "Ir", "Ir", "Zr", "Zr", "Zr", "Zr", "Zr", "Zr"], "cartesian_positions_angstrom": [[-3.497, 4.953, -17.271], [-11.556, 2.066, -17.302], [-8.779, 0.275, -16.964], [-6.305, 3.237, -16.871], [-14.268, 0.527, -16.938], [-0.766, 3.544, -16.754], [-13.816, 3.511, -16.575], [-1.598, 0.892, -16.427], [-9.365, 3.401, -16.265], [-6.044, 0.573, -16.155], [-11.645, 4.955, -15.424], [-3.792, 2.067, -15.252], [-10.133, 1.418, -15.074], [0.021, 5.761, -15.105], [-4.64, 4.637, -14.991], [-7.484, 4.605, -14.738], [-12.842, 1.954, -14.482], [-7.675, 1.828, -14.299], [-1.273, 2.34, -14.18], [-14.863, 3.877, -14.036], [-2.171, 4.892, -13.897], [-9.745, 3.709, -13.226], [-13.012, 5.501, -13.148], [-5.339, 5.948, -12.877], [-10.542, 0.825, -12.506], [-15.389, 1.059, -12.574], [-8.006, 5.694, -12.45], [-3.01, 1.985, -12.331], [-5.91, 3.034, -12.196], [-0.283, 4.395, -11.928], [-3.663, 4.39, -11.707], [-12.271, 3.329, -11.656], [-1.951, 1.413, -10.156], [-14.018, 1.258, -10.197], [-5.873, 1.33, -10.058], [-10.116, 1.307, -9.993], [-7.988, 5.927, -9.924], [-12.066, 5.523, -9.94], [-0.059, 5.634, -9.898], [-3.841, 5.731, -9.798], [-14.034, 2.743, -8.102], [-1.98, 2.837, -8.05], [-5.981, 2.861, -8.024], [-10.027, 2.882, -8.006], [-7.992, 4.406, -8.062], [0.015, 4.367, -7.947], [-3.972, 4.377, -7.906], [-12.064, 4.346, -7.912], [-12.006, 0.0, -6.003], [-14.007, 1.308, -6.003], [-8.004, 0.0, -6.003], [-10.005, 1.308, -6.003], [-4.002, 0.0, -6.003], [-6.003, 1.308, -6.003], [0.0, 0.0, -6.003], [-2.001, 1.308, -6.003], [-12.006, 4.406, -4.002], [-14.007, 2.857, -4.002], [-8.004, 4.406, -4.002], [-10.005, 2.857, -4.002], [-4.002, 4.406, -4.002], [-6.003, 2.857, -4.002], [0.0, 4.406, -4.002], [-2.001, 2.857, -4.002], [-12.006, 0.0, -2.001], [-14.007, 1.308, -2.001], [-8.004, 0.0, -2.001], [-10.005, 1.308, -2.001], [-4.002, 0.0, -2.001], [-6.003, 1.308, -2.001], [0.0, 0.0, -2.001], [-2.001, 1.308, -2.001], [-12.006, 4.406, 0.0], [-14.007, 2.857, 0.0], [-8.004, 4.406, 0.0], [-10.005, 2.857, 0.0], [-4.002, 4.406, 0.0], [-6.003, 2.857, 0.0], [0.0, 4.406, 0.0], [-2.001, 2.857, 0.0], [-12.006, 0.0, 2.001], [-14.007, 1.308, 2.001], [-8.004, 0.0, 2.001], [-10.005, 1.308, 2.001], [-4.002, 0.0, 2.001], [-6.003, 1.308, 2.001], [0.0, 0.0, 2.001], [-2.001, 1.308, 2.001], [-12.006, 4.406, 4.002], [-14.007, 2.857, 4.002], [-8.004, 4.406, 4.002], [-10.005, 2.857, 4.002], [-4.002, 4.406, 4.002], [-6.003, 2.857, 4.002], [0.0, 4.406, 4.002], [-2.001, 2.857, 4.002], [-12.006, 0.0, 6.003], [-14.007, 1.308, 6.003], [-8.004, 0.0, 6.003], [-10.005, 1.308, 6.003], [-4.002, 0.0, 6.003], [-6.003, 1.308, 6.003], [0.0, 0.0, 6.003], [-2.001, 1.308, 6.003], [-7.986, 4.369, 7.982], [-12.012, 4.406, 7.989], [-4.011, 4.406, 7.991], [-0.015, 4.411, 7.99], [-14.019, 2.88, 7.992], [-10.004, 2.847, 8.012], [-2.017, 2.857, 8.019], [-5.989, 2.812, 8.065], [-12.064, 5.753, 9.956], [-0.014, 5.753, 9.955], [-7.94, 5.632, 9.993], [-4.008, 5.695, 9.997], [-9.986, 1.197, 9.954], [-14.043, 1.353, 10.006], [-2.007, 1.311, 10.034], [-5.994, 1.284, 10.104], [-10.097, 2.866, 11.779], [-4.016, 4.252, 11.86], [-12.08, 4.412, 11.884], [-8.06, 4.326, 11.999], [-14.134, 2.945, 11.976], [-1.856, 2.935, 11.988], [-16.0, 4.656, 12.032], [-5.957, 2.552, 12.365], [-8.35, 5.959, 13.713], [-3.786, 5.096, 14.033], [-10.634, 2.372, 14.199], [-11.998, 4.669, 14.248], [-1.036, 1.921, 14.311], [-14.717, 2.033, 14.381], [-4.124, 1.9, 14.716], [-6.253, 5.059, 14.707], [-7.96, 2.873, 14.603], [-15.931, 5.12, 14.682], [-2.355, 3.573, 15.686], [-10.396, 0.597, 15.751], [-13.873, 3.831, 15.9], [-5.859, 1.179, 16.263], [-13.131, 0.758, 16.242], [-2.496, 0.559, 16.342], [-5.05, 3.756, 16.526], [-10.646, 3.567, 16.418], [-8.099, 5.243, 16.679], [-15.959, 2.281, 16.779], [-7.76, 2.336, 17.945], [-15.782, 5.128, 18.012], [-10.714, 0.831, 18.403], [-2.564, 3.606, 18.466], [-4.857, 0.835, 18.585], [-13.05, 3.644, 18.444], [-2.081, 0.798, 19.004], [-10.134, 3.694, 19.013], [-13.503, 0.857, 18.95], [-5.424, 3.732, 19.105], [-15.813, 2.333, 19.714], [-7.798, 5.191, 19.638], [-12.486, 2.235, 21.15], [-4.361, 5.035, 21.18], [-1.306, 4.976, 21.184], [-9.332, 2.224, 21.1], [-3.138, 2.19, 21.205], [-11.232, 5.073, 21.108], [-14.309, 5.066, 21.116], [-6.266, 2.098, 21.162], [-15.817, 2.344, 22.556], [-7.811, 5.17, 22.502], [-2.076, 0.762, 23.331], [-10.11, 3.735, 23.238], [-13.516, 0.901, 23.349], [-5.5, 3.638, 23.263], [-12.962, 3.78, 23.823], [-4.992, 0.64, 23.891], [-2.531, 3.565, 23.909], [-10.691, 0.889, 23.723], [-15.78, 5.141, 24.245], [-7.77, 2.246, 24.127]]}}, {"contact_face": "(110)", "contact_strains_percent": [5.1, -0.2], "area_angstrom2": 91.5, "formula": "Ga24In26Ir16P54Zr50", "electron_barrier_eV": 1.0, "hole_barrier_eV": 0.73, "interface_energy_J_per_m2": -0.42, "rough_electron_barriers_at_the_semiconductors_upper_and_lower_faces_from_the_field_in_its_middle_eV": [1.21, 0.79], "depth_of_the_deepest_atom_whose_bonding_differs_from_the_bulks_angstrom": 3.9, "k_mesh": [6, 2, 1], "largest_force_eV_per_angstrom": 0.111, "relaxation_settled": true, "thickest_mixed_layer_angstrom": 3.2, "contact_atoms": 66, "contact_atoms_over_3.6_angstrom_from_the_semiconductors": 37, "structure_from_the_learned_potential": {"lattice_angstrom": [[0.0, 5.714, 0.0], [-16.008, 0.0, 0.0], [5.358, -1.969, 40.997]], "species": ["Zr", "Zr", "Zr", "Zr", "Zr", "Zr", "Zr", "Zr", "Ir", "Ir", "Ir", "Ir", "Zr", "Zr", "P", "P", "In", "In", "In", "P", "P", "In", "P", "Ga", "P", "P", "Ga", "P", "Ga", "Ga", "In", "In", "In", "In", "P", "P", "P", "P", "Ga", "P", "Ga", "P", "Ga", "P", "Ga", "P", "P", "In", "P", "In", "P", "In", "P", "In", "Ga", "P", "Ga", "P", "Ga", "P", "Ga", "P", "P", "In", "P", "In", "P", "In", "P", "In", "Ga", "P", "Ga", "P", "Ga", "P", "Ga", "P", "P", "In", "P", "In", "P", "In", "P", "In", "Ga", "P", "Ga", "P", "Ga", "P", "Ga", "P", "P", "P", "P", "In", "In", "P", "In", "In", "Ga", "Ga", "P", "Ga", "P", "Ga", "In", "P", "Zr", "In", "P", "Zr", "Zr", "P", "P", "P", "P", "Zr", "Zr", "Zr", "Zr", "Zr", "Zr", "P", "Zr", "P", "Zr", "Zr", "Ir", "Ir", "Ir", "Ir", "Zr", "Zr", "Zr", "Zr", "Zr", "Zr", "Zr", "Zr", "Zr", "Zr", "Zr", "Zr", "Ir", "Ir", "Ir", "Ir", "Zr", "Zr", "Zr", "Zr", "Zr", "Zr", "Zr", "Zr", "Zr", "Zr", "Zr", "Zr", "Ir", "Ir", "Ir", "Ir", "Zr", "Zr", "Zr", "Zr"], "cartesian_positions_angstrom": [[-2.299, 4.941, -16.317], [-10.271, 1.974, -16.163], [-2.329, 2.138, -14.973], [-10.184, 4.815, -14.833], [-5.197, 3.757, -14.69], [-7.487, 0.671, -14.702], [-15.532, 3.55, -14.526], [-13.068, 0.576, -14.377], [-8.093, 3.244, -14.299], [-12.29, 3.265, -13.992], [-15.901, 0.65, -13.928], [-4.645, 0.732, -13.969], [-2.29, 4.911, -13.168], [-10.259, 1.887, -12.91], [-3.729, 2.657, -12.718], [-11.554, 5.055, -12.454], [-14.075, 2.435, -12.16], [-6.548, 2.226, -12.256], [-1.182, 2.258, -12.113], [-4.759, 4.728, -12.186], [-15.846, 4.677, -12.076], [-8.618, 4.786, -12.162], [-10.001, 1.519, -10.176], [-11.881, 5.787, -10.069], [-1.945, 1.126, -9.983], [-13.964, 1.257, -9.953], [-4.111, 5.697, -10.006], [-6.09, 1.334, -9.948], [-15.91, 5.597, -9.863], [-8.111, 5.786, -9.819], [-2.016, 2.801, -8.045], [-10.039, 2.862, -8.02], [-13.921, 2.855, -7.994], [-6.028, 2.905, -7.976], [-11.982, 4.462, -8.062], [-3.992, 4.394, -8.029], [-15.984, 4.296, -7.937], [-8.045, 4.41, -7.937], [-12.006, 0.0, -6.003], [-14.007, 1.308, -6.003], [-8.004, 0.0, -6.003], [-10.005, 1.308, -6.003], [-4.002, 0.0, -6.003], [-6.003, 1.308, -6.003], [0.0, 0.0, -6.003], [-2.001, 1.308, -6.003], [-12.006, 4.406, -4.002], [-14.007, 2.857, -4.002], [-8.004, 4.406, -4.002], [-10.005, 2.857, -4.002], [-4.002, 4.406, -4.002], [-6.003, 2.857, -4.002], [0.0, 4.406, -4.002], [-2.001, 2.857, -4.002], [-12.006, 0.0, -2.001], [-14.007, 1.308, -2.001], [-8.004, 0.0, -2.001], [-10.005, 1.308, -2.001], [-4.002, 0.0, -2.001], [-6.003, 1.308, -2.001], [0.0, 0.0, -2.001], [-2.001, 1.308, -2.001], [-12.006, 4.406, 0.0], [-14.007, 2.857, 0.0], [-8.004, 4.406, 0.0], [-10.005, 2.857, 0.0], [-4.002, 4.406, 0.0], [-6.003, 2.857, 0.0], [0.0, 4.406, 0.0], [-2.001, 2.857, 0.0], [-12.006, 0.0, 2.001], [-14.007, 1.308, 2.001], [-8.004, 0.0, 2.001], [-10.005, 1.308, 2.001], [-4.002, 0.0, 2.001], [-6.003, 1.308, 2.001], [0.0, 0.0, 2.001], [-2.001, 1.308, 2.001], [-12.006, 4.406, 4.002], [-14.007, 2.857, 4.002], [-8.004, 4.406, 4.002], [-10.005, 2.857, 4.002], [-4.002, 4.406, 4.002], [-6.003, 2.857, 4.002], [0.0, 4.406, 4.002], [-2.001, 2.857, 4.002], [-12.006, 0.0, 6.003], [-14.007, 1.308, 6.003], [-8.004, 0.0, 6.003], [-10.005, 1.308, 6.003], [-4.002, 0.0, 6.003], [-6.003, 1.308, 6.003], [0.0, 0.0, 6.003], [-2.001, 1.308, 6.003], [-15.796, 4.325, 7.888], [-3.95, 4.372, 7.934], [-8.177, 4.473, 8.033], [-1.873, 2.937, 7.914], [-6.095, 2.962, 7.978], [-12.017, 4.339, 8.045], [-10.007, 2.636, 8.234], [-13.92, 2.532, 8.312], [-9.338, 5.939, 9.638], [-15.608, 5.75, 9.713], [-1.649, 1.318, 9.839], [-3.711, 5.868, 9.733], [-5.809, 1.206, 9.829], [-12.343, 5.776, 9.909], [-5.558, 3.132, 11.422], [-15.18, 4.14, 11.62], [-14.123, 1.695, 11.594], [-1.583, 2.978, 11.729], [-3.402, 4.824, 11.836], [-10.644, 0.427, 12.161], [-6.395, 0.076, 12.141], [-8.529, 4.365, 12.528], [-8.394, 1.735, 12.548], [-11.99, 2.79, 12.426], [-4.707, 1.472, 13.416], [-13.32, 4.815, 13.455], [-10.083, 3.04, 14.091], [-2.059, 0.654, 13.829], [-6.768, 3.019, 14.264], [-0.081, 3.587, 14.269], [-3.485, 3.527, 14.073], [-15.329, 0.929, 13.84], [-8.512, 0.16, 14.664], [-11.209, 0.298, 14.81], [-13.14, 2.176, 14.997], [-5.183, 0.044, 15.489], [-10.478, 4.289, 16.488], [-2.532, 1.63, 16.268], [-14.859, 3.629, 16.639], [-7.218, 1.53, 16.61], [-10.176, 1.582, 17.02], [-2.226, 4.498, 16.725], [-15.78, 0.995, 16.472], [-7.758, 4.285, 17.101], [-12.894, -0.264, 16.962], [-4.899, 2.943, 17.148], [-12.935, 2.741, 18.393], [-4.93, 0.092, 18.63], [-2.007, 1.583, 18.819], [-10.14, 4.357, 19.106], [-7.795, 1.496, 19.181], [-15.849, 4.408, 18.95], [-10.62, 1.497, 19.632], [-2.614, 4.435, 19.398], [-15.264, 1.525, 19.208], [-7.268, 4.406, 19.676], [-12.999, 0.018, 20.105], [-4.888, 2.917, 20.199], [-0.183, 0.257, 21.503], [-8.267, 3.042, 21.819], [-9.581, 0.176, 21.78], [-1.6, 3.104, 21.551], [-14.446, 3.116, 21.554], [-6.407, 0.206, 21.765], [-11.444, 3.058, 21.728], [-3.376, 0.251, 21.556], [-12.907, 0.069, 23.012], [-4.957, 2.921, 23.08], [-10.607, 1.55, 23.867], [-2.601, 4.415, 23.695], [-15.212, 1.588, 23.713], [-7.24, 4.361, 23.95], [-10.083, 4.41, 24.469], [-2.101, 1.571, 24.164], [-15.741, 4.537, 24.315], [-7.716, 1.497, 24.476]]}, "structure_relaxed_in_r2scan": {"lattice_angstrom": [[0.0, 5.714, 0.0], [-16.008, 0.0, 0.0], [5.329, -1.987, 40.92]], "species": ["Zr", "Zr", "Zr", "Zr", "Zr", "Zr", "Zr", "Zr", "Ir", "Ir", "Ir", "Ir", "Zr", "Zr", "P", "P", "In", "In", "In", "P", "P", "In", "P", "Ga", "P", "P", "Ga", "P", "Ga", "Ga", "In", "In", "In", "In", "P", "P", "P", "P", "Ga", "P", "Ga", "P", "Ga", "P", "Ga", "P", "P", "In", "P", "In", "P", "In", "P", "In", "Ga", "P", "Ga", "P", "Ga", "P", "Ga", "P", "P", "In", "P", "In", "P", "In", "P", "In", "Ga", "P", "Ga", "P", "Ga", "P", "Ga", "P", "P", "In", "P", "In", "P", "In", "P", "In", "Ga", "P", "Ga", "P", "Ga", "P", "Ga", "P", "P", "P", "P", "In", "In", "P", "In", "In", "Ga", "Ga", "P", "Ga", "P", "Ga", "In", "P", "Zr", "In", "P", "Zr", "Zr", "P", "P", "P", "P", "Zr", "Zr", "Zr", "Zr", "Zr", "Zr", "P", "Zr", "P", "Zr", "Zr", "Ir", "Ir", "Ir", "Ir", "Zr", "Zr", "Zr", "Zr", "Zr", "Zr", "Zr", "Zr", "Zr", "Zr", "Zr", "Zr", "Ir", "Ir", "Ir", "Ir", "Zr", "Zr", "Zr", "Zr", "Zr", "Zr", "Zr", "Zr", "Zr", "Zr", "Zr", "Zr", "Ir", "Ir", "Ir", "Ir", "Zr", "Zr", "Zr", "Zr"], "cartesian_positions_angstrom": [[-2.29, 4.942, -16.278], [-10.281, 1.965, -16.156], [-2.301, 2.079, -14.959], [-10.166, 4.804, -14.842], [-5.119, 3.724, -14.719], [-7.467, 0.619, -14.684], [-15.562, 3.55, -14.491], [-13.027, 0.574, -14.372], [-8.059, 3.21, -14.309], [-12.272, 3.22, -13.985], [-15.902, 0.632, -13.933], [-4.67, 0.695, -13.994], [-2.317, 4.856, -13.128], [-10.172, 1.893, -12.963], [-3.724, 2.608, -12.735], [-11.563, 5.026, -12.482], [-14.086, 2.406, -12.155], [-6.526, 2.268, -12.242], [-1.162, 2.208, -12.103], [-4.811, 4.755, -12.194], [-15.841, 4.704, -12.085], [-8.635, 4.786, -12.198], [-9.998, 1.498, -10.2], [-11.886, 5.769, -10.101], [-1.948, 1.123, -9.976], [-13.971, 1.254, -9.943], [-4.136, 5.71, -10.011], [-6.104, 1.339, -9.942], [-15.91, 5.595, -9.85], [-8.104, 5.736, -9.853], [-2.026, 2.805, -8.045], [-10.048, 2.84, -8.049], [-13.922, 2.855, -7.992], [-6.034, 2.907, -7.974], [-11.984, 4.458, -8.059], [-4.001, 4.4, -8.028], [-15.989, 4.29, -7.927], [-8.056, 4.397, -7.929], [-12.006, 0.0, -6.003], [-14.007, 1.308, -6.003], [-8.004, 0.0, -6.003], [-10.005, 1.308, -6.003], [-4.002, 0.0, -6.003], [-6.003, 1.308, -6.003], [0.0, 0.0, -6.003], [-2.001, 1.308, -6.003], [-12.006, 4.406, -4.002], [-14.007, 2.857, -4.002], [-8.004, 4.406, -4.002], [-10.005, 2.857, -4.002], [-4.002, 4.406, -4.002], [-6.003, 2.857, -4.002], [0.0, 4.406, -4.002], [-2.001, 2.857, -4.002], [-12.006, 0.0, -2.001], [-14.007, 1.308, -2.001], [-8.004, 0.0, -2.001], [-10.005, 1.308, -2.001], [-4.002, 0.0, -2.001], [-6.003, 1.308, -2.001], [0.0, 0.0, -2.001], [-2.001, 1.308, -2.001], [-12.006, 4.406, 0.0], [-14.007, 2.857, 0.0], [-8.004, 4.406, 0.0], [-10.005, 2.857, 0.0], [-4.002, 4.406, 0.0], [-6.003, 2.857, 0.0], [0.0, 4.406, 0.0], [-2.001, 2.857, 0.0], [-12.006, 0.0, 2.001], [-14.007, 1.308, 2.001], [-8.004, 0.0, 2.001], [-10.005, 1.308, 2.001], [-4.002, 0.0, 2.001], [-6.003, 1.308, 2.001], [0.0, 0.0, 2.001], [-2.001, 1.308, 2.001], [-12.006, 4.406, 4.002], [-14.007, 2.857, 4.002], [-8.004, 4.406, 4.002], [-10.005, 2.857, 4.002], [-4.002, 4.406, 4.002], [-6.003, 2.857, 4.002], [0.0, 4.406, 4.002], [-2.001, 2.857, 4.002], [-12.006, 0.0, 6.003], [-14.007, 1.308, 6.003], [-8.004, 0.0, 6.003], [-10.005, 1.308, 6.003], [-4.002, 0.0, 6.003], [-6.003, 1.308, 6.003], [0.0, 0.0, 6.003], [-2.001, 1.308, 6.003], [-15.732, 4.316, 7.909], [-3.907, 4.354, 7.932], [-8.168, 4.428, 8.047], [-1.806, 2.928, 7.916], [-6.067, 2.957, 7.987], [-11.894, 4.551, 8.115], [-9.952, 2.534, 8.275], [-13.772, 2.599, 8.304], [-9.847, 5.612, 9.492], [-15.559, 5.596, 9.864], [-1.547, 1.259, 9.799], [-3.627, 5.856, 9.722], [-5.688, 1.264, 9.87], [-12.78, 5.953, 9.851], [-5.449, 3.164, 11.511], [-15.383, 4.085, 11.778], [-14.183, 1.82, 11.634], [-1.67, 2.754, 11.79], [-3.278, 4.755, 11.807], [-10.79, 0.513, 12.113], [-6.499, 0.153, 12.12], [-8.618, 4.464, 12.457], [-8.474, 1.75, 12.51], [-12.071, 2.865, 12.495], [-4.739, 1.397, 13.485], [-13.423, 4.846, 13.54], [-10.071, 3.092, 14.059], [-2.15, 0.666, 14.0], [-6.849, 3.05, 14.243], [-0.191, 3.526, 14.313], [-3.604, 3.555, 14.097], [-15.358, 1.004, 13.874], [-8.545, 0.193, 14.635], [-11.252, 0.304, 14.808], [-13.173, 2.225, 15.068], [-5.295, 0.038, 15.544], [-10.553, 4.28, 16.483], [-2.574, 1.678, 16.318], [-14.867, 3.658, 16.608], [-7.341, 1.549, 16.606], [-10.232, 1.606, 17.002], [-2.311, 4.538, 16.746], [-15.79, 0.939, 16.476], [-7.842, 4.284, 17.088], [-12.933, -0.237, 17.01], [-4.98, 2.978, 17.202], [-12.969, 2.731, 18.368], [-5.011, 0.106, 18.627], [-2.079, 1.56, 18.82], [-10.25, 4.333, 19.116], [-7.858, 1.466, 19.178], [-15.897, 4.346, 18.943], [-10.682, 1.422, 19.626], [-2.658, 4.405, 19.362], [-15.282, 1.508, 19.183], [-7.322, 4.351, 19.644], [-13.138, 0.052, 20.095], [-4.914, 2.916, 20.183], [-0.279, 0.194, 21.428], [-8.343, 2.96, 21.784], [-9.559, 0.094, 21.742], [-1.592, 3.043, 21.532], [-14.499, 3.08, 21.496], [-6.444, 0.152, 21.732], [-11.474, 2.923, 21.766], [-3.41, 0.229, 21.48], [-12.888, -0.046, 22.986], [-4.978, 2.872, 23.025], [-10.64, 1.464, 23.842], [-2.651, 4.377, 23.649], [-15.199, 1.507, 23.614], [-7.254, 4.278, 23.893], [-10.104, 4.328, 24.405], [-2.12, 1.493, 24.092], [-15.734, 4.491, 24.222], [-7.75, 1.453, 24.43]]}}, {"contact_face": "(211)", "contact_strains_percent": [6.2, -4.3], "area_angstrom2": 91.5, "formula": "Ga25In28Ir13P56Zr45", "electron_barrier_eV": 0.75, "hole_barrier_eV": 0.98, "interface_energy_J_per_m2": -0.51, "rough_electron_barriers_at_the_semiconductors_upper_and_lower_faces_from_the_field_in_its_middle_eV": [1.09, 0.42], "k_mesh": [4, 2, 1], "largest_force_eV_per_angstrom": 0.08, "relaxation_settled": true, "thickest_mixed_layer_angstrom": 3.3, "contact_atoms": 58, "contact_atoms_over_3.6_angstrom_from_the_semiconductors": 26, "structure_from_the_learned_potential": {"lattice_angstrom": [[-8.004, 0.0, 0.0], [-4.002, -11.427, 0.0], [5.116, 4.087, 40.289]], "species": ["Ir", "Ir", "Zr", "Zr", "Zr", "Zr", "Zr", "Zr", "Zr", "Zr", "P", "P", "Zr", "P", "Zr", "In", "Zr", "P", "Ir", "In", "In", "In", "Zr", "Zr", "P", "P", "Ga", "P", "P", "Ga", "Ga", "Ga", "In", "P", "In", "In", "In", "P", "P", "P", "Ga", "P", "Ga", "P", "Ga", "P", "Ga", "P", "P", "In", "P", "In", "P", "In", "P", "In", "Ga", "P", "Ga", "P", "Ga", "P", "Ga", "P", "P", "In", "P", "In", "P", "In", "P", "In", "Ga", "P", "Ga", "P", "Ga", "P", "Ga", "P", "P", "In", "P", "In", "P", "In", "P", "In", "Ga", "P", "Ga", "P", "Ga", "P", "Ga", "P", "P", "P", "P", "P", "In", "In", "In", "In", "Ga", "Ga", "Ga", "P", "Ga", "P", "P", "P", "P", "P", "In", "Ga", "P", "In", "In", "In", "Zr", "Zr", "P", "P", "Zr", "Zr", "P", "P", "Zr", "Ir", "Zr", "P", "Ir", "Zr", "Zr", "Zr", "Ir", "Ir", "Zr", "Zr", "Zr", "Zr", "Zr", "Zr", "Zr", "Zr", "Ir", "Zr", "Ir", "Zr", "Zr", "Ir", "Zr", "Ir", "Zr", "Zr", "Zr", "Zr", "Zr", "Zr", "Zr", "Zr", "Ir", "Zr", "Ir", "Zr", "Zr"], "cartesian_positions_angstrom": [[-7.998, -2.129, -16.175], [-10.282, -9.18, -16.071], [-4.79, -10.406, -15.973], [-7.836, -10.152, -15.797], [-5.647, -2.652, -15.242], [-2.544, -1.792, -15.142], [-8.67, -6.956, -14.949], [-3.789, -4.907, -14.902], [-5.426, -7.781, -14.355], [-8.598, -3.941, -13.897], [-4.738, -0.403, -13.99], [-6.413, -5.408, -13.907], [-7.459, -0.89, -13.615], [-4.329, -9.918, -13.41], [-9.803, -9.487, -13.296], [-2.695, -6.629, -12.733], [-6.616, -10.798, -12.689], [-1.649, -1.784, -12.578], [-6.226, -3.542, -12.446], [-3.421, -3.724, -12.266], [-7.45, -7.676, -12.073], [-5.134, -1.33, -11.56], [-4.277, -8.673, -11.198], [-8.069, -2.726, -10.741], [-9.986, -9.731, -10.266], [-6.042, -4.549, -10.238], [-7.723, -0.027, -10.197], [-5.966, -10.218, -10.057], [-1.971, -4.494, -10.02], [-3.999, -5.971, -10.115], [-7.967, -5.999, -10.048], [-4.082, 0.2, -9.79], [-5.949, -2.978, -8.096], [-7.937, -1.327, -8.091], [-6.027, -8.582, -8.003], [-10.011, -8.532, -7.989], [-2.012, -2.854, -8.002], [-4.028, -7.028, -7.966], [-8.004, -7.034, -7.937], [-4.022, -1.285, -7.958], [-8.004, -5.714, -6.003], [-10.005, -10.119, -6.003], [-4.002, -5.714, -6.003], [-6.003, -10.119, -6.003], [-4.002, 0.0, -6.003], [-6.003, -4.406, -6.003], [0.0, 0.0, -6.003], [-2.001, -4.406, -6.003], [-8.004, -7.021, -4.002], [-10.005, -8.57, -4.002], [-4.002, -7.021, -4.002], [-6.003, -8.57, -4.002], [-4.002, -1.308, -4.002], [-6.003, -2.857, -4.002], [-8.004, -1.308, -4.002], [-2.001, -2.857, -4.002], [-8.004, -5.714, -2.001], [-10.005, -10.119, -2.001], [-4.002, -5.714, -2.001], [-6.003, -10.119, -2.001], [-4.002, 0.0, -2.001], [-6.003, -4.406, -2.001], [0.0, 0.0, -2.001], [-2.001, -4.406, -2.001], [-8.004, -7.021, 0.0], [-10.005, -8.57, 0.0], [-4.002, -7.021, 0.0], [-6.003, -8.57, 0.0], [-4.002, -1.308, 0.0], [-6.003, -2.857, 0.0], [-8.004, -1.308, 0.0], [-2.001, -2.857, 0.0], [-8.004, -5.714, 2.001], [-10.005, -10.119, 2.001], [-4.002, -5.714, 2.001], [-6.003, -10.119, 2.001], [-4.002, 0.0, 2.001], [-6.003, -4.406, 2.001], [0.0, 0.0, 2.001], [-2.001, -4.406, 2.001], [-8.004, -7.021, 4.002], [-10.005, -8.57, 4.002], [-4.002, -7.021, 4.002], [-6.003, -8.57, 4.002], [-4.002, -1.308, 4.002], [-6.003, -2.857, 4.002], [-8.004, -1.308, 4.002], [-2.001, -2.857, 4.002], [-8.004, -5.714, 6.003], [-10.005, -10.119, 6.003], [-4.002, -5.714, 6.003], [-6.003, -10.119, 6.003], [-4.002, 0.0, 6.003], [-6.003, -4.406, 6.003], [0.0, 0.0, 6.003], [-2.001, -4.406, 6.003], [-7.997, -1.379, 7.914], [-3.988, -1.37, 7.941], [-8.02, -6.999, 7.958], [-4.023, -6.999, 8.041], [-10.013, -8.548, 8.006], [-1.996, -2.924, 8.064], [-6.036, -8.576, 8.06], [-5.986, -2.91, 8.069], [-8.054, 0.008, 9.766], [-4.026, -0.131, 9.938], [-7.95, -5.765, 9.966], [-10.004, -10.205, 9.941], [-3.974, -5.722, 10.081], [-6.048, -10.17, 10.031], [-6.008, -4.417, 10.142], [-1.967, -4.386, 10.172], [-7.7, -7.379, 11.688], [-4.156, -1.551, 11.864], [-9.877, -8.596, 11.881], [-2.143, -2.836, 11.996], [-3.908, -7.126, 11.998], [-8.18, -0.753, 12.214], [-5.7, -9.008, 12.376], [-6.264, -3.121, 12.388], [-7.867, -5.851, 13.712], [-5.288, -0.326, 13.912], [-2.059, -4.581, 13.97], [-5.438, -5.14, 14.198], [-8.748, -2.393, 14.462], [-3.28, -6.896, 14.553], [-9.829, -9.277, 14.535], [-2.879, -0.602, 14.85], [-4.573, -10.578, 14.901], [-6.498, -3.51, 15.728], [-3.762, -3.81, 15.762], [-6.815, -1.003, 15.786], [-8.768, -7.424, 15.82], [-7.425, -9.786, 16.208], [-6.126, -6.647, 16.266], [-8.864, -4.776, 16.564], [-2.203, -1.606, 16.868], [-4.939, -8.839, 17.078], [-10.504, -9.899, 17.165], [-4.749, -1.253, 17.437], [-7.837, -2.071, 17.881], [-3.333, -6.447, 17.844], [-5.836, -4.423, 18.234], [-5.608, -11.048, 18.648], [-8.61, -7.398, 18.548], [-2.846, -3.375, 18.914], [-8.411, -4.577, 19.256], [-5.945, -7.852, 19.478], [-7.102, -0.063, 19.622], [-8.544, -10.523, 19.721], [-3.19, -8.763, 20.133], [-4.398, -5.559, 20.252], [-5.646, -2.211, 20.421], [-3.118, -1.199, 20.77], [-0.72, -2.398, 21.032], [-1.919, -5.976, 21.207], [-6.828, -5.198, 21.368], [-5.682, -10.348, 21.682], [-8.142, -8.434, 21.974], [-3.706, -3.697, 22.322], [-6.963, 0.201, 22.421], [-5.075, -7.385, 22.676], [-10.685, -8.385, 22.804], [-4.238, -0.46, 23.229], [-1.194, -4.16, 23.311], [-6.522, -2.912, 23.447], [-1.453, -1.347, 23.745]]}, "structure_relaxed_in_r2scan": {"lattice_angstrom": [[-8.004, 0.0, 0.0], [-4.002, -11.427, 0.0], [5.06, 4.017, 40.308]], "species": ["Ir", "Ir", "Zr", "Zr", "Zr", "Zr", "Zr", "Zr", "Zr", "Zr", "P", "P", "Zr", "P", "Zr", "In", "Zr", "P", "Ir", "In", "In", "In", "Zr", "Zr", "P", "P", "Ga", "P", "P", "Ga", "Ga", "Ga", "In", "P", "In", "In", "In", "P", "P", "P", "Ga", "P", "Ga", "P", "Ga", "P", "Ga", "P", "P", "In", "P", "In", "P", "In", "P", "In", "Ga", "P", "Ga", "P", "Ga", "P", "Ga", "P", "P", "In", "P", "In", "P", "In", "P", "In", "Ga", "P", "Ga", "P", "Ga", "P", "Ga", "P", "P", "In", "P", "In", "P", "In", "P", "In", "Ga", "P", "Ga", "P", "Ga", "P", "Ga", "P", "P", "P", "P", "P", "In", "In", "In", "In", "Ga", "Ga", "Ga", "P", "Ga", "P", "P", "P", "P", "P", "In", "Ga", "P", "In", "In", "In", "Zr", "Zr", "P", "P", "Zr", "Zr", "P", "P", "Zr", "Ir", "Zr", "P", "Ir", "Zr", "Zr", "Zr", "Ir", "Ir", "Zr", "Zr", "Zr", "Zr", "Zr", "Zr", "Zr", "Zr", "Ir", "Zr", "Ir", "Zr", "Zr", "Ir", "Zr", "Ir", "Zr", "Zr", "Zr", "Zr", "Zr", "Zr", "Zr", "Zr", "Ir", "Zr", "Ir", "Zr", "Zr"], "cartesian_positions_angstrom": [[-7.959, -2.05, -16.18], [-10.233, -9.121, -16.047], [-4.762, -10.33, -15.992], [-7.78, -10.068, -15.828], [-5.644, -2.629, -15.246], [-2.531, -1.752, -15.21], [-8.634, -6.901, -14.952], [-3.755, -4.895, -14.929], [-5.348, -7.7, -14.294], [-8.61, -3.924, -13.926], [-4.771, -0.353, -14.047], [-6.383, -5.329, -13.985], [-7.482, -0.878, -13.588], [-4.291, -9.894, -13.411], [-9.782, -9.444, -13.252], [-2.668, -6.58, -12.76], [-6.621, -10.701, -12.791], [-1.686, -1.732, -12.57], [-6.27, -3.506, -12.454], [-3.417, -3.673, -12.322], [-7.469, -7.716, -12.035], [-5.088, -1.323, -11.62], [-4.241, -8.636, -11.182], [-8.1, -2.76, -10.772], [-9.995, -9.701, -10.318], [-6.033, -4.516, -10.224], [-7.759, -0.034, -10.215], [-5.982, -10.183, -10.114], [-1.962, -4.516, -10.04], [-4.02, -5.952, -10.112], [-7.932, -6.006, -10.043], [-4.094, 0.214, -9.842], [-5.947, -2.968, -8.105], [-7.944, -1.317, -8.099], [-6.029, -8.592, -8.016], [-10.041, -8.539, -8.009], [-2.017, -2.862, -8.023], [-4.042, -7.019, -7.959], [-8.015, -7.053, -7.926], [-4.019, -1.278, -7.98], [-8.004, -5.714, -6.003], [-10.005, -10.119, -6.003], [-4.002, -5.714, -6.003], [-6.003, -10.119, -6.003], [-4.002, 0.0, -6.003], [-6.003, -4.406, -6.003], [0.0, 0.0, -6.003], [-2.001, -4.406, -6.003], [-8.004, -7.021, -4.002], [-10.005, -8.57, -4.002], [-4.002, -7.021, -4.002], [-6.003, -8.57, -4.002], [-4.002, -1.308, -4.002], [-6.003, -2.857, -4.002], [-8.004, -1.308, -4.002], [-2.001, -2.857, -4.002], [-8.004, -5.714, -2.001], [-10.005, -10.119, -2.001], [-4.002, -5.714, -2.001], [-6.003, -10.119, -2.001], [-4.002, 0.0, -2.001], [-6.003, -4.406, -2.001], [0.0, 0.0, -2.001], [-2.001, -4.406, -2.001], [-8.004, -7.021, 0.0], [-10.005, -8.57, 0.0], [-4.002, -7.021, 0.0], [-6.003, -8.57, 0.0], [-4.002, -1.308, 0.0], [-6.003, -2.857, 0.0], [-8.004, -1.308, 0.0], [-2.001, -2.857, 0.0], [-8.004, -5.714, 2.001], [-10.005, -10.119, 2.001], [-4.002, -5.714, 2.001], [-6.003, -10.119, 2.001], [-4.002, 0.0, 2.001], [-6.003, -4.406, 2.001], [0.0, 0.0, 2.001], [-2.001, -4.406, 2.001], [-8.004, -7.021, 4.002], [-10.005, -8.57, 4.002], [-4.002, -7.021, 4.002], [-6.003, -8.57, 4.002], [-4.002, -1.308, 4.002], [-6.003, -2.857, 4.002], [-8.004, -1.308, 4.002], [-2.001, -2.857, 4.002], [-8.004, -5.714, 6.003], [-10.005, -10.119, 6.003], [-4.002, -5.714, 6.003], [-6.003, -10.119, 6.003], [-4.002, 0.0, 6.003], [-6.003, -4.406, 6.003], [0.0, 0.0, 6.003], [-2.001, -4.406, 6.003], [-7.983, -1.382, 7.911], [-3.981, -1.366, 7.946], [-8.011, -7.002, 7.957], [-4.015, -6.999, 8.033], [-10.005, -8.546, 8.011], [-1.985, -2.918, 8.06], [-6.026, -8.574, 8.059], [-5.975, -2.91, 8.077], [-8.023, -0.009, 9.788], [-4.01, -0.11, 9.947], [-7.938, -5.773, 9.98], [-9.983, -10.187, 9.942], [-3.96, -5.721, 10.081], [-6.018, -10.165, 10.022], [-5.998, -4.419, 10.153], [-1.951, -4.383, 10.162], [-7.665, -7.348, 11.748], [-4.187, -1.552, 11.867], [-9.852, -8.592, 11.905], [-2.144, -2.811, 11.954], [-3.889, -7.112, 12.007], [-8.19, -0.765, 12.218], [-5.649, -9.033, 12.381], [-6.262, -3.122, 12.41], [-7.896, -5.806, 13.748], [-5.189, -0.274, 13.972], [-2.094, -4.505, 13.946], [-5.449, -5.168, 14.269], [-8.829, -2.353, 14.497], [-3.234, -6.828, 14.556], [-9.773, -9.265, 14.58], [-2.796, -0.456, 14.826], [-4.515, -10.539, 14.913], [-6.502, -3.466, 15.602], [-3.752, -3.848, 15.856], [-6.77, -1.035, 15.768], [-8.762, -7.402, 15.848], [-7.435, -9.806, 16.323], [-6.158, -6.735, 16.251], [-8.86, -4.784, 16.56], [-2.242, -1.549, 16.845], [-4.85, -8.807, 17.069], [-10.486, -9.894, 17.18], [-4.78, -1.274, 17.502], [-7.86, -2.039, 17.85], [-3.305, -6.424, 17.802], [-5.828, -4.44, 18.212], [-5.632, -11.011, 18.709], [-8.585, -7.436, 18.558], [-2.869, -3.365, 18.917], [-8.42, -4.48, 19.222], [-5.862, -7.822, 19.496], [-7.143, -0.1, 19.616], [-8.57, -10.551, 19.717], [-3.15, -8.768, 20.142], [-4.401, -5.524, 20.294], [-5.696, -2.259, 20.419], [-3.143, -1.221, 20.775], [-0.754, -2.364, 21.033], [-1.922, -5.974, 21.149], [-6.883, -5.211, 21.324], [-5.678, -10.321, 21.706], [-8.19, -8.419, 21.997], [-3.737, -3.679, 22.354], [-6.946, 0.189, 22.377], [-5.086, -7.331, 22.695], [-10.77, -8.434, 22.853], [-4.248, -0.494, 23.244], [-1.197, -4.188, 23.28], [-6.587, -3.008, 23.426], [-1.483, -1.346, 23.717]]}}], "notes_on_the_results": {"notes": ["in cells 1, 2 and 3 the two interfaces together are rich in the semiconductor's anions, as the search could choose among a face's endings and add atoms; a real contact with fewer to draw on could have another barrier", "in all of its cells the two crystals have mixed, so the interface isn't abrupt: the barrier there is that of the mixed layer found, and not of the contact's own crystal and face, and the interface energy includes the heat of that reaction, as far as this thin cell and short search let it go", "the search could add or remove atoms at the chemical potentials given, as if from a reservoir, and the interface energy includes what that gained; had the two crystals been their only source, with pure elements left over or the alloy's proportions shifted, the same cells would give −0.33 J/m², or less if those elements reacted in turn"]}, "run_times": ["structure search with the learned potential PET-MAD, 5 runs (165 to 180 atoms): 684 to 1,078 s each on 16 vCPUs (AMD EPYC).", "r²SCAN relaxation in our DFT code, 4 runs (165 to 180 atoms): 422 to 885 s each on 16 vCPUs (AMD EPYC, Intel Xeon).", "r²SCAN single point in our DFT code (165 atoms): 815 s on 16 vCPUs (AMD EPYC).", "r²SCAN single point in our DFT code, 2 runs (170 to 180 atoms): 145 to 150 s each on 60 vCPUs (AMD EPYC).", "r²SCAN single point in our DFT code (167 atoms): 214 s on 16 vCPUs (Intel Xeon)."]}